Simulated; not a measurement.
{"formula": "Sr3Mg2Cu4", "space_group": "C2/m", "property": "electric field gradients and quadrupole couplings", "method": {"name": "r²SCAN", "program": "dft", "known_error": "In our tests on 74 crystals, 83 quadrupole couplings of various elements lay typically 10% from the measured ones, and within 25% four times in five, though small ones can be far off."}, "notes": ["The gradients are for atoms at rest. Vzz is the tensor's principal value of largest size. A coupling is the size of eQVzz/h, for the isotope's tabulated quadrupole moment Q (Stone, IAEA, INDC(NDS)-0833, 2021). A site's number counts its element's sites in the structure's order."], "caution": "Some of these results are doubtful; see the notes after them.", "values": {"sites": {"Sr1": {"Vzz_1e21_V_per_m2": -6.09, "asymmetry": 0.33, "isotope": "87Sr", "quadrupole_coupling_size_MHz": 44.9, "highest_NQR_line_MHz": 7.42}, "Sr2": {"Vzz_1e21_V_per_m2": 3.05, "asymmetry": 0.96, "isotope": "87Sr", "quadrupole_coupling_size_MHz": 22.5, "highest_NQR_line_MHz": 3.45}, "Mg": {"Vzz_1e21_V_per_m2": 2.07, "asymmetry": 0.23, "isotope": "25Mg", "quadrupole_coupling_size_MHz": 9.98, "highest_NQR_line_MHz": 2.96}, "Cu1": {"Vzz_1e21_V_per_m2": -3.98, "asymmetry": 0.72, "Vzz_axis": "towards a neighbouring Cu", "isotope": "63Cu", "quadrupole_coupling_size_MHz": 21.2, "highest_NQR_line_MHz": 11.5}, "Cu2": {"Vzz_1e21_V_per_m2": 3.26, "asymmetry": 0.87, "Vzz_axis": "at 75° to its shortest bond (to Cu)", "isotope": "63Cu", "quadrupole_coupling_size_MHz": 17.3, "highest_NQR_line_MHz": 9.71}}}, "structure": {"cell": {"a": 11.27, "b": 4.371, "c": 9.169, "beta": 98.98}, "sites": [["Sr", "2a", 0, 0, 0], ["Sr", "4i", 0.3733, 0, 0.622], ["Mg", "4i", 0.3239, 0, 0.2183], ["Cu", "4i", 0.0774, 0, 0.6206], ["Cu", "4i", 0.2616, 0, 0.932]], "relaxed_in": "r²SCAN", "starting_structure": "a calculated one from the Alexandria database"}, "ground_state": {"method": "r²SCAN", "program": "dft", "energy_above_hull_meV_per_atom": 64, "magnetic_order": "none"}, "notes_on_the_results": {"notes": ["By Löwdin's projections, Cu1's d orbitals hold 9.80 electrons, and dxy + dx²−y² − (dxz + dyz)/2 − dz² is +0.01, with z along the axis of Vzz; Cu2's d orbitals hold 9.82 electrons, and dxy + dx²−y² − (dxz + dyz)/2 − dz² is 0.00, with z along the axis of Vzz. These counts move charge from anions to cations, so they compare only between sites with like neighbours, and to about 0.03 electron. A positive imbalance makes Vzz more positive, but uneven p orbitals, which aren't counted, often outweigh it.", "At Sr1, Sr2 and Mg, a coarser mesh of k-points may change the gradient by up to a quarter, or by 0.04 × 10²¹ V/m² where it is small.", "Where the asymmetry is near 1, Vzz's sign and axis say little."]}, "run_times": {"this_property": ["r²SCAN single point with electric field gradients, 2 runs (9 atoms): 22 s (800 k-points) and 49 s (1,800 k-points) on 16 vCPUs (AMD EPYC).", "r²SCAN single point (9 atoms, 432 k-points): 17 s on 16 vCPUs (AMD EPYC).", "Together these used 23 vCPU-minutes."]}}